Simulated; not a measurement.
{"formula": "C12H11IN2O", "space_group": "P-1", "property": "refractive index and optical absorption", "method": {"name": "r²SCAN+rVV10 by independent particles, moved to HSE06's gap, without excitons, local fields, phonons or spin–orbit coupling", "program": "dft", "known_error": "In our tests on three crystals of molecules or rare-gas atoms the refractive index was 6 to 9% too high, partly because their relaxed cells are denser than the measured ones."}, "notes": ["Local fields, which are strong in a molecule or a molecular ion, would lower the index most along its bonds, and can halve the birefringence, though they hardly changed a carbonate's. If p, d or f levels of I form a band edge, spin–orbit coupling mixes them, which can brighten a weak or forbidden transition, though not one that parity forbids, and can shrink the spread between polarisations.", "The onsets rest on HSE06's gap, which is too narrow in such crystals, and leave out excitons, which lower a real edge and so take back much of that error, or reverse it. In our two tests, that gap lay 0.3 and 0.4 eV above the measured edge of absorption.", "Coordinates of k are in the reciprocal axes of the conventional cell.", "The remaining notes are on the crystal's structure and ground state.", "In a crystal of molecules, the gap in r²SCAN+rVV10 was typically 35 to 45% narrower than by G₀W₀ in our tests."], "structure": {"cell": {"a": 7.099, "b": 7.24, "c": 11.892, "alpha": 75.07, "beta": 74.7, "gamma": 76.98}, "sites": [["C", "2i", 0.0326, 0.2499, 0.4146], ["C", "2i", 0.0546, 0.2336, 0.5281], ["C", "2i", 0.1177, 0.7672, 0.3686], ["C", "2i", 0.1754, 0.3009, 0.1944], ["C", "2i", 0.1986, 0.2695, 0.3196], ["C", "2i", 0.2526, 0.0319, 0.7433], ["C", "2i", 0.2749, 0.2046, 0.6607], ["C", "2i", 0.2838, 0.0159, 0.8561], ["C", "2i", 0.3345, 0.3552, 0.6875], ["C", "2i", 0.3431, 0.164, 0.8856], ["C", "2i", 0.3705, 0.3332, 0.7998], ["C", "2i", 0.4075, 0.2319, 0.4472], ["H", "2i", 0.0426, 0.4062, 0.1795], ["H", "2i", 0.1129, 0.7459, 0.5993], ["H", "2i", 0.1042, 0.9012, 0.3014], ["H", "2i", 0.1271, 0.6497, 0.3241], ["H", "2i", 0.2175, 0.9126, 0.718], ["H", "2i", 0.3071, 0.3472, 0.1317], ["H", "2i", 0.2532, 0.7511, 0.3992], ["H", "2i", 0.1569, 0.1658, 0.1763], ["H", "2i", 0.3558, 0.4871, 0.6209], ["H", "2i", 0.3679, 0.1489, 0.9737], ["H", "2i", 0.4199, 0.4495, 0.8203], ["O", "2i", 0.4276, 0.7895, 0.5314], ["N", "2i", 0.2397, 0.2259, 0.5441], ["N", "2i", 0.3772, 0.2647, 0.335], ["I", "2i", 0.2346, 0.7622, 0.9855]], "relaxed_in": "r²SCAN+rVV10", "starting_structure": "a measured one from the Crystallography Open Database"}, "values": {"refractive_index_at_long_wavelengths": 1.82, "electronic_permittivity": 3.32, "refractive_index_at_589_nm": 1.87, "refractive_index_at_589_nm_by_polarisation": {"at 48° from b": 1.71, "at 34° from a": 1.88, "at 23° from c": 2.01}, "birefringence_at_long_wavelengths": 0.264, "birefringence_at_589_nm": 0.298, "abbe_number": 21, "onset_of_direct_absorption_at_1_per_μm_eV": 4.04, "onset_above_band_gap_eV": 0.09, "onset_of_direct_absorption_at_10_per_μm_eV": 4.07, "direct_absorption_at_589_nm_per_μm": 0, "efficiency_of_an_ideal_solar_cell_0.5_μm_thick_by_direct_absorption_percent": 0.0}, "ground_state": {"method": "r²SCAN+rVV10", "program": "dft", "energy_above_hull_meV_per_atom": 231, "magnetic_order": "none"}, "notes_on_the_results": {"notes": ["Every transition is moved up by 0.79 eV, which makes the least direct gap 4.04 eV, as in HSE06. The band gap in HSE06 is 3.95 eV, and without phonons nothing is absorbed between the two.", "The transition across r²SCAN+rVV10's least direct gap, at the zone-boundary point k = (0.5, 0.5, 0), is forbidden or nearly so: its Kane energy 2|p|²/m is under 0.01 eV. The first transition at that point whose mean Kane energy is 1 eV or more lies 1.18 eV higher. But absorption is strong just above that gap, so the transition across the least direct gap doesn't describe the edge.", "Some polarisation reaches 1 per μm at 4.04 eV, and at 4.57 eV all of them do, a spread of 0.52 eV. The first polarisation lies at 39° from c and the last at 37° from a, 82° apart.", "Up to 11 eV, the mean ε₂, smoothed by 0.1 eV, has peaks of 1.6 at 4.5 eV, 4.3 at 5.8 eV, 2.7 at 8.0 eV and 2.0 at 9.6 eV.", "The remaining notes are on the crystal's structure and ground state.", "Its volume ends 8% smaller than in the measured structure from which it began. The calculation leaves out thermal and zero-point expansion."]}, "run_times": {"this_property": ["HSE06 single point with band energies (54 atoms, 18 k-points, bands at 7 k-points): 35 s on 32 vCPUs (Intel Xeon).", "r²SCAN+rVV10 single point with independent-particle optics (54 atoms, 40 k-points, 20-point k-mesh for the optics, 226 bands, k·p interpolation between the k-points): 82 s on 16 vCPUs (Intel Xeon).", "r²SCAN+rVV10 single point with independent-particle optics (54 atoms, 40 k-points, 1 k-point for the optics, 77 empty bands): 50 s on 16 vCPUs (Intel Xeon).", "Together these used 54 vCPU-minutes."]}}